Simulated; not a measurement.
{"formula": "Cu3AuIn", "space_group": "Imma", "property": "Bader charges", "method": {"name": "r²SCAN, with Bader's analysis of the density", "program": "our DFT code", "known_error": "In our tests on over 100 crystals, our DFT code's and VASP's mean charges of an element differed by 0.01 e in the median, and by about 0.3 e at most, in perchlorates, where our DFT code's match a calculation with all the electrons."}, "notes": ["Sites are numbered by element in the order of the structure's list, and are given only where an element's atoms differ by 0.05 e or more.", "A Bader charge is not an oxidation state: in a salt it's usually smaller, and in an alloy it also counts how the atoms share the space.", "Our own script averages the atoms' charges, and gives any maximum of the density on a bond between two like atoms of a non-metal or metalloid to those atoms.", "Electrons between the atoms, as in an electride, count as an atom's unless the density has a maximum there.", "The values leave out spin–orbit coupling."], "values": {"mean_charges_e": {"Cu": 0.04, "Au": -0.69, "In": 0.58}, "charges_of_unlike_sites_e": {"Cu1": 0.08, "Cu2": 0.01}, "mean_basin_volumes_Å3": {"Cu": 12.5, "Au": 19.6, "In": 16.1}}, "structure": {"cell": {"a": 4.084, "b": 5.59, "c": 12.84}, "sites": [["Cu", "4a", 0, 0, 0], ["Cu", "8h", 0, 0.0176, 0.1966], ["Au", "4e", 0, 0.25, 0.3921], ["In", "4e", 0, 0.25, 0.6154]], "relaxed_in": "r²SCAN", "starting_structure": "a calculated one from the Alexandria database"}, "ground_state": {"method": "r²SCAN", "program": "our DFT code", "energy_above_hull_meV_per_atom": 74, "magnetic_order": "none"}, "notes_on_the_results": {"notes": ["The remaining notes are on the crystal's structure and ground state.", "The crystal's relaxation began in space group C2/m with 10 atoms in the primitive cell, and ended within 0.03 Å of the higher symmetry of space group Imma."]}, "run_times": {"this_property": ["Our DFT code, r²SCAN single point with Bader charges (10 atoms, 576 k-points): 67 s on 4 vCPUs (Intel Xeon)."]}}